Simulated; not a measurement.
{"formula": "AgNiAlF6", "space_group": "P-31c", "property": "magnetic ordering temperature, exchange couplings and magnons", "method": {"name": "r²SCAN+U (U = 2.4 eV on Ni) fit to collinear orders' energies, with a classical Monte Carlo", "program": "The DFT code and UppASD 6.0.2", "known_error": "On oxides and fluorides with a U it was mostly too low, and came within a quarter of the measured ordering temperature for 7 of 9 in our first test but only 1 of 11 in a second, where it gave 0.1 to 2 times the measured one, and it was far too high for a ferromagnetic iodide."}, "notes": ["These values belong to the calculated collinear order, which may well not be the real one, and another order would have others.", "The couplings are from the energies of collinear orders, with the relaxed crystal held. 10 runs were made, in cells of up to 36 atoms. The k-meshes have 24 to 48 points.", "The model leaves out anisotropy, which can hold a collinear order against a small gain.", "The Curie–Weiss temperature is much rougher than an ordering temperature, and can have the wrong sign where couplings compete.", "A coupling's neighbours are the number of such pairs that an atom of its first site has, on average.", "With the same couplings, quantum spins S would have mean-field and Curie–Weiss temperatures (S + 1)/S times as large as these classical ones.", "With a U the couplings and magnons may still be too strong. Classical spins order too low, which can hide that in the temperature.", "The remaining notes are on the crystal's structure and ground state.", "In our tests on five chlorides and bromides, the gap in r²SCAN with a U was up to 1.5 eV too narrow. We have tested no fluoride, whose gap may be several eV too narrow.", "r²SCAN+U can choose the wrong magnetic order, or give one to a crystal that really has none."], "caution": "Some of these results are doubtful; see the notes after them.", "structure": {"cell": {"a": 5.107, "c": 10.384}, "sites": [["Ag", "2b", 0, 0, 0], ["Ni", "2c", "1/3", "2/3", 0.25], ["Al", "2d", "2/3", "1/3", 0.25], ["F", "12i", 0.0284, 0.385, 0.6517]], "relaxed_in": "r²SCAN+U (U = 2.4 eV on Ni)", "starting_structure": "a calculated one from the Alexandria database"}, "values": {"curie_temperature_K": null, "mean_field_temperature_K": null, "curie_weiss_temperature_K": -0.63, "model_keeps_the_order": false, "magnon_bandwidth_meV": null, "mean_spins_with_what_they_induce_μB": {"Ni": 2.0}, "chief_couplings": [{"pair": "Ni–Ni", "distance_Å": 5.11, "neighbours": 6, "J_meV": -0.02}, {"pair": "Ni–Ni", "distance_Å": 5.97, "neighbours": 6, "J_meV": -0.01}, {"pair": "Ni–Ni", "distance_Å": 7.86, "neighbours": 6, "J_meV": 0.0}]}, "ground_state": {"method": "r²SCAN+U", "program": "dft", "energy_above_hull_meV_per_atom": 36, "magnetic_order": "ferromagnetic", "kind_of_order_is_decided_in_this_method": false}, "notes_on_the_results": {"notes": ["They are fitted to E = −Σ J e·e over pairs of unit vectors, so a positive J favours parallel spins. There are 3 couplings, out to 7.9 Å, which take in those of longer bonds. The fit misses the energies by 0.00 meV per spin, where those energies span 0.11 meV per spin. One of the orders lies 0.11 meV per spin below the calculated order.", "All of one atom's couplings add up to: Ni −0.16 meV.", "Cooled in UppASD, the model ends in a spiral with a period of about 7.5 Å, 0.11 meV per spin below this order. In that state the Ni–Ni pairs at 5.11 Å that are parallel in this order have a mean cosine of −0.49, and the Ni–Ni pairs at 5.97 Å that are parallel in this order have a mean cosine of −0.06.", "In a classical Monte Carlo (UppASD) the cooled state orders at 0.08 K, against 0.23 K in mean field. Since that state isn't the collinear order that was calculated, neither of its temperatures is given as a value.", "The remaining notes are on the crystal's structure and ground state.", "The magnetic order is undecided, since the lowest states are too close to rank with confidence."]}, "run_times": {"this_property": ["r²SCAN+U single point, 2 runs (18 atoms, 48 k-points, spin-polarised): 14 to 23 s each on 4 vCPUs (AMD EPYC).", "r²SCAN+U single point, 8 runs (36 atoms, spin-polarised): from 11 s (48 k-points) to 38 s (24 k-points) on 16 vCPUs (AMD EPYC), summing to 3.0 min.", "UppASD, classical Heisenberg Monte Carlo temperature scan with the model's ground state (2 spins and 18 couplings per cell, supercells of some thousands of spins): 40 s on 16 vCPUs (AMD EPYC).", "Together these used 60 vCPU-minutes."]}}